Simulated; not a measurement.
{"formula": "C28H26Cu2N6S4", "space_group": "P-1", "property": "Bader charges", "method": {"name": "r²SCAN+rVV10, with Bader's analysis of the density", "program": "our DFT code", "known_error": "In our tests on over 100 crystals, our DFT code's and VASP's mean charges of an element differed by 0.01 e in the median, and by about 0.3 e at most, in perchlorates, where our DFT code's match a calculation with all the electrons."}, "notes": ["Sites are numbered by element in the order of the structure's list, and are given only where an element's atoms differ by 0.05 e or more.", "A Bader charge is not an oxidation state: in a salt it's usually smaller, and in an alloy it also counts how the atoms share the space.", "Our own script averages the atoms' charges, and gives any maximum of the density on a bond between two like atoms of a non-metal or metalloid to those atoms.", "The remaining notes are on the crystal's structure and ground state.", "r²SCAN+rVV10 puts Cu's and Ag's filled d levels too high, so such a compound's gap is typically 0.6 to 1.1 eV too narrow, and can close."], "structure": {"cell": {"a": 7.885, "b": 8.88, "c": 10.599, "alpha": 102.8, "beta": 95.1, "gamma": 106.43}, "sites": [["N", "2i", 0.0585, 0.3843, 0.0933], ["N", "2i", 0.1446, 0.581, 0.6393], ["N", "2i", 0.2551, 0.1739, 0.2149], ["H", "2i", 0.0109, 0.0581, 0.2611], ["H", "2i", 0.0428, 0.1841, 0.5521], ["H", "2i", 0.1088, 0.9544, 0.0888], ["H", "2i", 0.1089, 0.2646, 0.3487], ["H", "2i", 0.1573, 0.0664, 0.614], ["H", "2i", 0.1836, 0.8542, 0.8665], ["H", "2i", 0.2401, 0.9814, 0.3879], ["H", "2i", 0.3412, 0.1869, 0.4752], ["H", "2i", 0.3218, 0.6235, 0.0578], ["H", "2i", 0.3646, 0.9094, 0.6931], ["H", "2i", 0.3914, 0.5382, 0.828], ["H", "2i", 0.3895, 0.8321, 0.2674], ["H", "2i", 0.4128, 0.3961, 0.3374], ["Cu", "2i", 0.0185, 0.5105, 0.2533], ["C", "2i", 0.067, 0.3464, 0.9811], ["C", "2i", 0.0836, 0.0744, 0.5247], ["C", "2i", 0.1355, 0.1494, 0.3135], ["C", "2i", 0.201, 0.6089, 0.5453], ["C", "2i", 0.2133, 0.0961, 0.4261], ["C", "2i", 0.2202, 0.0637, 0.1004], ["C", "2i", 0.2881, 0.9694, 0.8811], ["C", "2i", 0.3231, 0.0885, 0.0017], ["C", "2i", 0.3899, 0.0001, 0.7858], ["C", "2i", 0.3953, 0.3145, 0.2416], ["C", "2i", 0.4318, 0.7354, 0.0747], ["C", "2i", 0.4655, 0.2376, 0.025], ["C", "2i", 0.4701, 0.8523, 0.1915], ["C", "2i", 0.4991, 0.3489, 0.1491], ["S", "2i", 0.0786, 0.2922, 0.8249], ["S", "2i", 0.2794, 0.6487, 0.4142]], "relaxed_in": "r²SCAN+rVV10", "starting_structure": "a measured one from the Crystallography Open Database"}, "values": {"mean_charges_e": {"N": -1.39, "H": 0.07, "Cu": 0.73, "C": 0.16, "S": 0.12}, "charges_of_unlike_sites_e": {"N1": -1.42, "N2": -1.41, "N3": -1.34, "H1": 0.06, "H2": 0.01, "H3": 0.14, "H4": 0.08, "H5": 0.01, "H6": 0.1, "H7": 0.02, "H8": 0.03, "H9": 0.1, "H10": 0.08, "H11": 0.13, "H12": 0.08, "H13": 0.14, "C1": 0.52, "C2": 0.02, "C3": 0.29, "C4": 0.54, "C5": 0.02, "C6": 0.51, "C7": -0.04, "C8": 0.03, "C9": -0.03, "C10": 0.41, "C11": -0.02, "C12": 0.0, "C13": -0.04, "C14": 0.03}, "mean_basin_volumes_Å3": {"N": 15.6, "H": 6.1, "Cu": 13.6, "C": 10.0, "S": 27.9}}, "ground_state": {"method": "r²SCAN+rVV10", "program": "our DFT code", "energy_above_hull_meV_per_atom": 202, "magnetic_order": "none"}, "notes_on_the_results": {"notes": ["The basins leave out 2% of the cell, where the density is under 0.001 electrons per bohr³.", "The remaining notes are on the crystal's structure and ground state.", "Its volume ends 6% smaller than in the measured structure from which it began. The calculation leaves out thermal and zero-point expansion."]}, "run_times": {"this_property": ["Our DFT code, r²SCAN+rVV10 single point with Bader charges (66 atoms, 64 k-points): 53 s on 16 vCPUs (AMD EPYC)."]}}